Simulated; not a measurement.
{"formula": "LiInPaBr6", "space_group": "P-31c", "property": "magnetic ordering temperature, exchange couplings and magnons", "method": {"name": "r²SCAN+rVV10 fit to collinear orders' energies, with a classical Monte Carlo", "program": "The DFT code and UppASD 6.0.2", "known_error": "Our tests had too few crystals with such spins to give its error."}, "notes": ["These values belong to the calculated collinear order, which may well not be the real one, and another order would have others.", "The couplings are from the energies of collinear orders, with the relaxed crystal held. 9 runs were made, in cells of up to 36 atoms. The k-meshes have 8 to 32 points.", "The remaining notes are on the crystal's structure and ground state.", "Few compounds of Pa have been made, so a missing competing phase is likelier than usual.", "A partly filled 5f shell has several states in r²SCAN, and a calculation can end in one that is up to 0.1 eV per atom above the lowest, with another gap and another ranking of the magnetic orders.", "r²SCAN puts the filled 5f levels of protactinium too high and the empty ones too low, so the real gap may be much wider than r²SCAN's, as it was by 1.5 to 2 eV in our tests of three dioxides.", "With spin–orbit coupling a gap in r²SCAN+rVV10 is usually too narrow, so it needn't be nearer the real one than the gap without.", "r²SCAN+rVV10 can choose the wrong magnetic order, or give one to a crystal that really has none."], "caution": "Some of these results are doubtful; see the notes after them.", "structure": {"cell": {"a": 7.13, "c": 13.867}, "sites": [["Li", "2c", "1/3", "2/3", 0.25], ["In", "2b", 0, 0, 0], ["Pa", "2d", "2/3", "1/3", 0.25], ["Br", "12i", 0.0064, 0.3705, 0.134]], "relaxed_in": "r²SCAN+rVV10", "starting_structure": "a calculated one from the Alexandria database"}, "values": {"curie_temperature_K": null}, "ground_state": {"method": "r²SCAN+rVV10", "program": "dft", "energy_above_hull_meV_per_atom": 24, "magnetic_order": "ferromagnetic", "kind_of_order_is_decided_in_this_method": false}, "notes_on_the_results": {"notes": ["The fit is too poor for any of the figures below to be given as a value. Such a misfit comes from couplings of more than two spins, from orbitals that are filled differently in different orders, or from longer couplings than could be fitted.", "They are fitted to E = −Σ J e·e over pairs of unit vectors, so a positive J favours parallel spins. There are 2 couplings, out to 8.1 Å, which take in those of longer bonds. Of the couplings, 1 is too small to tell from none, and taken as none. The fit misses the energies by 0.02 meV per spin, where those energies span 0.06 meV per spin. The spins are Pa 1.0 μB, by the orders' net moments. Spin–orbit coupling is left out, and the functional describes the f moments of Pa badly, so what follows may be far from the truth.", "No coupling reaches 0.01 meV, so its spins are as good as free, and there are no values.", "The remaining notes are on the crystal's structure and ground state.", "The ground state's moments on protactinium are the spins alone, without the orbital moments that spin–orbit coupling brings. The real moments on protactinium, and their order, may be quite different, or they may vanish.", "The magnetic order is undecided, since the lowest states are too close to rank with confidence. The spins lie 7.1 Å or more apart and hardly couple, so they would be paramagnetic at all but the lowest temperatures."]}, "run_times": {"this_property": ["r²SCAN+rVV10 single point, 9 runs (spin-polarised): from 11 s to 35 s (both of those: 36 atoms, 12 k-points) on 16 vCPUs, summing to 3.1 min."]}}